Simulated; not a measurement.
{"formula": "CdS", "space_group": "P6_3mc", "property": "a dopant's or impurity's charge states, levels and formation energy", "of": {"defect": "Zr on Cd's site"}, "series": ["Guests on Cd's site in CdS (P6_3mc)", "Zr on Cd's site in different crystals"], "results": {"r²SCAN+rVV10": {"method": {"name": "r²SCAN+rVV10 supercell at one k-point, searched from several starting structures in PBEsol, corrected for its size, and set against HSE06's band edges, with the energies of the states that are stable or nearly so from a larger supercell of 96 atoms", "program": "VASP 6.6.1 for the supercells and the alignment of the band edges, and our DFT code for the host's permittivities, gap in HSE06 and competing phases, with our own scripts for the search, the relaxations and the size correction", "known_error": "As it's run here, against 33 measured levels of 4d and 5d metals on a site (21 in Si or Ge), this method was 0.18 eV off on average, or 14% of the gap (35% at worst), and mostly too high, where guessing mid-gap is 26% off. Any that it didn't find in the gap (5) count as at its edge. That passed our mark. The tests of the method as it's run here weren't blind: the calculation, and our rules for which values count, were refined after results on those cases had been seen, though nothing was fitted to them. Formation energies were checked only for 8 interstitial 3d metals in Si, and were 0.43 eV (16%) from measured ones on average, and mostly too low.", "formation_energies": "They are VASP's, all raised by 0.01 eV, which is our DFT code's difference from it on single points at a charge of +2, each with its own elements. That is because VASP's PAW files here are lighter."}, "values": {"host_band_gap_in_HSE06_eV": 2.23, "stable_charges": [2, 1, 0], "further_charges_may_be_stable": true, "transition_levels": [{"charges": "+2/+1", "rests_on": "the carrier's orbital in the distorted cell without it, which avoids self-interaction", "above_valence_band_eV": 1.78, "below_conduction_band_eV": 0.45, "kind": "electron localised at the defect"}, {"charges": "+1/0", "above_valence_band_eV": null, "below_conduction_band_eV": null}], "formation_energy_with_fermi_level_at_valence_band_top_eV": {"+2": -1.9, "+1": -0.12, "0": null}, "formation_energy_with_fermi_level_in_mid_gap_eV": 0.33, "growth_for_these_energies": {"favours_the_defect": "most", "chemical_potentials_from_elements_at_0_K_eV": {"Zr": -2.38, "Cd": 0.0}, "in_equilibrium_with": ["elemental Cd", "solid Zr₂S₃ (structure by analogy)"]}, "unpaired_electrons": {"+2": 0, "+1": 1}, "capture_of_a_carrier": {"charge_before": 1, "captures": "hole", "zero_phonon_line_eV": 1.78, "relaxation_energy_eV": 0.37, "mean_phonon_energy_meV": 37, "huang_rhys_factor": 10.2, "classical_barrier_to_nonradiative_capture_eV": 1.31, "emission_peak_if_radiative_eV": 1.4, "emission_width_at_300_K_eV": 0.35}}, "bader_charges": {"method": "Bader's partition of r²SCAN+rVV10's density in our DFT code, on VASP's structures and spins, in units of e. They are usually much smaller than formal charges.", "by_the_cell's_charge": {"+2": {"guest": 2.16, "atom_that_it_replaces": 0.94, "nearest_neighbours": [{"element": "S", "count": 4, "mean_charge": -1.02, "in_the_perfect_crystal": -0.94}]}}}, "second_code": {"method": "Our DFT code repeated the stable states in r²SCAN+rVV10 as single points on VASP's structures and spins, with its own PAW files and its own energies of the elements. It then searched each for a lower electronic state, with the spin free and the atoms held. The structures, the band edges, any change in a larger supercell and any hydrogen-like estimate are taken from the first calculation, so those aren't checked. For a localised carrier only the closed shell at its structure was repeated, since its energy is taken from that.", "levels_above_valence_band": {"(+2/+1)": {"VASP_eV": 1.78, "dft_eV": 1.78, "difference_as_percent_of_the_gap": 0.4}}, "formation_energy_from_the_elements_in_mid_gap": {"VASP_eV": -2.05, "dft_eV": -2.05, "difference_as_percent": 0.3}, "search_by_charge": {"+2": "It found no state more than 0.05 eV lower."}}}, "HSE06": {"method": {"name": "HSE06 supercell at one k-point, with the atoms relaxed from where r²SCAN+rVV10 left them after a search in PBEsol, and corrected for its size, with r²SCAN+rVV10's changes of energy in a larger supercell of 96 atoms", "program": "Our DFT code, after the semilocal runs in VASP 6.6.1, with our own scripts for the search, the relaxations and the size correction", "known_error": "As it's run here, against 33 measured levels of 4d and 5d metals on a site (21 in Si or Ge), this method was 0.12 eV off on average, or 10% of the gap (32% at worst), and mostly too high, where guessing mid-gap is 26% off. Any that it didn't find in the gap (6) count as at its edge. That passed our mark. The tests of the method as it's run here weren't blind: the calculation, and our rules for which values count, were refined after results on those cases had been seen, though nothing was fitted to them."}, "values": {"host_band_gap_eV": 2.23, "stable_charges": [2, 1, 0], "further_charges_may_be_stable": true, "transition_levels": [{"charges": "+2/+1", "above_valence_band_eV": 1.87, "below_conduction_band_eV": 0.35}, {"charges": "+1/0", "above_valence_band_eV": null, "below_conduction_band_eV": null}]}}, "DD-RSH-CAM": {"method": {"name": "DD-RSH-CAM supercell at one k-point, with the atoms relaxed from where r²SCAN+rVV10 left them after a search in PBEsol, and corrected for its size, with r²SCAN+rVV10's changes of energy in a larger supercell of 96 atoms", "program": "Our DFT code, after the semilocal runs in VASP 6.6.1, with our own scripts for the search, the relaxations and the size correction", "known_error": "As it's run here, against 31 measured levels of 4d and 5d metals on a site (21 in Si or Ge), this method was 0.17 eV off on average, or 13% of the gap (32% at worst), and mostly too high, where guessing mid-gap is 25% off. Any that it didn't find in the gap (6) count as at its edge. That passed our mark. It gave no value for 2 more. The tests of the method as it's run here weren't blind: the calculation, and our rules for which values count, were refined after results on those cases had been seen, though nothing was fitted to them."}, "values": {"host_band_gap_eV": 2.81, "stable_charges": [2, 1, 0], "further_charges_may_be_stable": true, "transition_levels": [{"charges": "+2/+1", "above_valence_band_eV": 2.22, "below_conduction_band_eV": 0.59}, {"charges": "+1/0", "above_valence_band_eV": null, "below_conduction_band_eV": null}], "capture_of_a_carrier": {"charge_before": 1, "captures": "hole", "zero_phonon_line_eV": 2.22, "relaxation_energy_eV": 0.42, "mean_phonon_energy_meV": 37, "huang_rhys_factor": 11.3, "classical_barrier_to_nonradiative_capture_eV": 1.93, "emission_peak_if_radiative_eV": 1.8, "emission_width_at_300_K_eV": 0.38}}}}, "formation_energy_from_the_elements_in_mid_gap": {"about": "The guest comes from its element at 0 K, and any atom that it replaces returns to its own, so no compound limits their chemical potentials. The Fermi level is in the middle of HSE06's gap, and each method has its own lowest charge there. The elements have r²SCAN's structures and magnetic orders in each method, but for weak moments and moves worth under 0.05 eV, and any change that r²SCAN found in a larger supercell is added in each. Unless it's noted otherwise, the r²SCAN and rev-vdW-DF2 values are VASP's, shifted by our DFT code's difference from it on single points in r²SCAN. The HSE06 value comes from the same code and supercells as its levels, with no dispersion forces. The rev-vdW-DF2 value comes from single points in VASP on r²SCAN's structures and spins, at each charge within 0.5 eV of the lowest in r²SCAN. HSE06's and rev-vdW-DF2's formation energies haven't been checked against measurements. HSE06's value rests on elemental Zr, and a hybrid is poorly suited to a metal with partly filled d bands.", "r²SCAN+rVV10": {"program": "VASP, shifted towards our DFT code", "charge": 2, "energy_eV": -2.05}, "HSE06": {"program": "our DFT code", "charge": 2, "energy_eV": -2.05, "by_charge_with_fermi_level_at_valence_band_top_eV": {"+2": -4.28, "+1": -2.41}}, "rev-vdW-DF2": {"program": "VASP, shifted towards our DFT code", "charge": 2, "energy_eV": -1.88}, "agreement": {"on_the_sign": "they agree", "spread_eV": 0.17, "spread_as_percent_of_the_mean_size": 9}}, "explaining_quantities": {"about": "These are for the first supercell, and the charges that came out stable, except those whose energy is only an estimate. Each functional relaxes from the last one's structure, and stops once it's predicted to gain under 8 meV more (16 in r²SCAN, after its first step), so distances may be a few hundredths of an Å off its own minimum, or still the last one's. One k-point can split bonds that should be equal, by as much as 6% for a soft centre in a narrow gap, and so a splitting of that size doesn't show a real distortion. A guest's move off its site may be false too. Orbitals are Kohn–Sham ones at the supercell's one k-point, which misses the band edges, and count from that functional's own valence-band top with no correction for the cell's charge, so they aren't transition levels. The nearest atoms needn't all be bonded.", "host_band_edges_on_r²SCAN+rVV10's_structure_with_the_mean_potentials_aligned": {"r²SCAN+rVV10": {"valence_band_top_eV": 0.0, "conduction_band_bottom_eV": 1.6}, "HSE06": {"valence_band_top_eV": -0.38, "conduction_band_bottom_eV": 1.85}}, "host_static_permittivity_in_r²SCAN_principal_values": [8.5, 8.5, 9.1], "r²SCAN+rVV10": {"moments_and_shares": "within VASP's atomic spheres", "nearest_atoms_of_the_replaced_atom_Å": {"S": [2.53, 2.53, 2.53, 2.54]}, "by_charge": {"+2": {"no_atom_moved_in_this_functional": true, "nearest_atoms_Å": {"S": [2.43, 2.43, 2.44, 2.44]}, "guest_off_its_site_Å": 0.03, "largest_move_of_a_host_atom_Å": 0.14, "the_cell's_moment_μB": 0, "highest_filled_orbital": {"eV": -0.32, "percent_on_the_guest": 1}, "lowest_empty_orbital": {"eV": 2.13, "percent_on_the_guest": 73}}, "+1": {"nearest_atoms_Å": {"S": [2.49, 2.49, 2.51, 2.52]}, "guest_off_its_site_Å": 0.07, "largest_move_of_a_host_atom_Å": 0.09, "percent_of_the_trapped_carrier_on_the_guest": 80}}}, "HSE06": {"moments_and_shares": "Hirshfeld's and Voronoi's, in our DFT code", "nearest_atoms_of_the_replaced_atom_Å": {"S": [2.53, 2.53, 2.53, 2.54]}, "by_charge": {"+2": {"nearest_atoms_Å": {"S": [2.42, 2.42, 2.42, 2.43]}, "guest_off_its_site_Å": 0.04, "largest_move_of_a_host_atom_Å": 0.15, "the_cell's_moment_μB": 0, "highest_filled_orbital": {"eV": -0.34, "percent_on_the_guest": 0}, "lowest_empty_orbital": {"eV": 2.85, "percent_on_the_guest": 48}}, "+1": {"nearest_atoms_Å": {"S": [2.48, 2.48, 2.49, 2.5]}, "guest_off_its_site_Å": 0.07, "largest_move_of_a_host_atom_Å": 0.11, "the_cell's_moment_μB": 1, "moment_on_the_guest_μB": 0.73, "highest_filled_orbital": {"eV": 1.98, "percent_on_the_guest": 62}, "lowest_empty_orbital": {"eV": 3.08, "percent_on_the_guest": 4}}}}, "DD-RSH-CAM": {"moments_and_shares": "Hirshfeld's and Voronoi's, in our DFT code", "nearest_atoms_of_the_replaced_atom_Å": {"S": [2.53, 2.53, 2.53, 2.54]}, "by_charge": {"+2": {"nearest_atoms_Å": {"S": [2.42, 2.42, 2.42, 2.42]}, "guest_off_its_site_Å": 0.04, "largest_move_of_a_host_atom_Å": 0.15, "the_cell's_moment_μB": 0, "highest_filled_orbital": {"eV": -0.35, "percent_on_the_guest": 0}, "lowest_empty_orbital": {"eV": 3.5, "percent_on_the_guest": 44}}, "+1": {"nearest_atoms_Å": {"S": [2.48, 2.48, 2.48, 2.49]}, "guest_off_its_site_Å": 0.06, "largest_move_of_a_host_atom_Å": 0.11, "the_cell's_moment_μB": 1, "moment_on_the_guest_μB": 0.74, "highest_filled_orbital": {"eV": 1.98, "percent_on_the_guest": 63}, "lowest_empty_orbital": {"eV": 3.71, "percent_on_the_guest": 4}}}}}, "structure": {"host": {"relaxed_in": "r²SCAN+rVV10", "relaxed_by": "our DFT code", "cell": {"a": 4.144, "c": 6.736}, "sites": [["Cd", "2b", "1/3", "2/3", 0], ["S", "2b", "1/3", "2/3", 0.3768]], "starting_structure": "a measured one from the Crystallography Open Database"}, "defect_in_r²SCAN+rVV10": {"supercell_vectors_Å": [[8.287, 0.0, -6.736], [-4.144, 7.177, -6.736], [4.144, 7.177, 6.736]], "the_16_nearest_atoms_from_the_guest_by_charge_Å": {"+2": [["S", 0.02, 0.0, 2.43], ["S", -2.0, -1.15, -0.77], ["S", 2.0, -1.15, -0.77], ["S", 0.01, 2.31, -0.77], ["S", 0.02, 0.0, -4.17], ["Cd", -2.07, -1.19, -3.43], ["Cd", 0.03, 2.4, -3.42], ["Cd", 2.09, -1.2, -3.42], ["Cd", -2.11, -1.23, 3.4], ["Cd", 0.0, 2.46, 3.41], ["Cd", -4.2, 0.04, 0.06], ["Cd", -2.07, -3.67, 0.04], ["Cd", -2.14, 3.63, 0.05], ["Cd", 2.16, -1.22, 3.41], ["Cd", 2.08, -3.67, 0.06], ["Cd", 2.15, 3.63, 0.06]], "+1": [["S", 2.03, -1.23, -0.74], ["S", -0.07, 2.38, -0.75], ["S", -2.07, -1.18, -0.78], ["S", -0.02, 0.0, 2.52], ["Cd", 2.06, -1.2, -3.34], ["Cd", -0.01, 2.4, -3.34], ["S", -0.02, 0.0, -4.11], ["Cd", -2.11, -1.21, -3.36], ["Cd", 2.07, 3.6, 0.07], ["Cd", 4.16, 0.0, 0.07], ["Cd", 2.09, -1.2, 3.43], ["Cd", -0.02, 2.42, 3.43], ["Cd", -2.1, -1.21, 3.43], ["Cd", -2.12, -3.63, 0.07], ["Cd", 2.05, -3.67, 0.09], ["Cd", -4.21, 0.0, 0.08]]}}}, "notes": {"on all the methods": ["Charges from +2 to 0 were calculated, in a supercell of 48 atoms whose images lie 10.7 Å apart. There, at one mean-value k-point, away from Γ, VASP relaxed 18 defect structures with PBEsol, and then, with r²SCAN+rVV10, the best at each charge that the defect held. A relaxation stops, often at its first step in the second functional, once it is predicted to gain under 4 meV more in the first or 8 meV in the second (16 after its first step), and that gain is counted. One that runs out of steps may have up to 50 meV left. The size correction (after Kumagai and Oba) uses a static permittivity of 8.5 to 9.1 by axis. Of the structures in PBEsol, 8 began from random distortions, at charges of +2 and +1. Where PBEsol left other forms near the best there, the lowest few were relaxed in r²SCAN+rVV10 too. That stage found no clearly lower state that is counted.", "Only the nearest neighbours are listed, so longer bonds may be left out.", "Every value leaves out spin–orbit coupling, which in r²SCAN+rVV10 hardly changes the host's gap.", "The host was relaxed with its symmetry kept. On a coarser k-mesh that both codes took, VASP's gap with the supercell's PAW files differs from our DFT code's in HSE06 by −0.007 eV (−0.3%), and in DD-RSH-CAM by +0.011 eV (+0.4%).", "DD-RSH-CAM's share of exact exchange comes from the electronic permittivity in r²SCAN, and wasn't made self-consistent. Fitted to the screening in the random-phase approximation on r²SCAN's bands, its inverse range is 1.25 Å⁻¹.", "The search can still miss a lower structure. In 91 settled defects of a random sample, twelve further random starting structures at each charge that they held lowered the least energy at some Fermi level by over 0.1 eV in 11, in r²SCAN's first supercell. The median of those falls was 0.4 eV (17% of the gap), and the largest 1.9 eV. Counting unstable charges too, 27 of 424 states fell by over 0.1 eV. This record's values include no such further random structures.", "To scale any error here, 0.1 eV is 4.5% of this crystal's gap in HSE06. The tests and other runs of ours that the methods' notes cite mostly used earlier builds of the programs."], "on r²SCAN+rVV10": ["Aligned by the mean electrostatic potential, HSE06's valence-band top lies 0.38 eV below r²SCAN+rVV10's, and its conduction-band bottom 0.26 eV above r²SCAN+rVV10's, whose gap is 1.60 eV with the supercell's settings. Unless it is said below, a deep level stays put while those edges move, so its depth changes by that edge's shift.", "With r²SCAN+rVV10, VASP also relaxed the states that are stable or nearly so in a larger supercell, of 96 atoms whose images lie 13.5 Å apart, and corrected them likewise. That changed their energies by +0.02 eV at +2, +0.01 eV at +1 and 0.00 eV at +1 with the electron trapped. The results include those changes, while the structures and the relaxation that follows a capture are the first cell's. Any other charge takes the change of the nearest one that was repeated without a trapped carrier. Counting from the valence-band top, the first cell alone gave (+2/+1) at 1.79 eV; (+1/0) not settled.", "At the level (+2/+1) the electron is localised on a single Zr (one with 4 S neighbours). Its energy is taken from the orbital that it fills, in the distorted cell with that orbital empty, since r²SCAN would spread it out, and moves with the conduction-band bottom from r²SCAN to HSE06. The level (+1/0) isn't given: a further electron may well be held like the one before it, but this method can't show how deeply. It isn't known whether the defect can turn negative.", "At a charge of +2, it has 4 S at 2.44 Å, where Cd had 4 S at 2.53 Å. At a charge of +1 the defect has the localised electron. 80% of its orbital is on one Zr. The Zr's 4 bonds to S, of 2.44 Å, lengthen by between 0.05 and 0.09 Å.", "At a charge of +1 the defect can capture a hole from the valence-band top, which frees 1.78 eV. The atoms then move, by 2.0 amu^½ Å in mass-weighted distance, and give 0.37 eV to phonons, so the emission peaks at 1.40 eV. Of that relaxation, 0.15 eV is the correction for the cell's size, mostly for the ions' polarisation beyond it. The motion and its forces are only those within the cell. By the forces that set off that motion, the phonons' mean energy is 37 meV, and so the Huang–Rhys factor is 10. That makes the band 0.28 eV wide at half its height in the cold, and 0.35 eV at 300 K. The two states' parabolas cross 1.3 eV up, which is the classical barrier to capture without light. Any error in HSE06's gap passes into these energies. Stiff modes rule the phonons' mean energy, so the Huang–Rhys factor is a lower bound. This isn't the light of a transition within Zr's own d or f shells, which wasn't calculated. In our tests of an earlier version of this method in GaN, emission peaks were 0.15 to 0.9 eV too low, or 4 to 26% of its gap.", "Where Zr has a partly filled d or f shell, its levels are less sure, since r²SCAN misplaces such a shell.", "These numbers aren't settled, and are only for information. With the Fermi level at the valence-band top, the formation energy came out at 2.08 eV or less at a charge of 0. A bound isn't a run's energy, but that of the next charge with a weakly bound carrier added.", "With the Fermi level less than 0.95 eV above the valence-band top its energy is below zero, so it would form until it had pushed the Fermi level back.", "The chemical potentials rest on energies at 0 K in r²SCAN+rVV10, by our DFT code, of the elements, the host and any competing phases, each relaxed within its symmetry and searched for lower magnetic states in small cells. Those phases were picked from lists of known and predicted crystals by earlier calculations and learned potentials' estimates, so one may have been missed. Unmeasured cells that seem to be only the host with a little of the guest weren't counted.", "The potentials depend on a compound of which our lists have no measured structure. If it isn't really so stable, the defect would usually cost less."], "on HSE06": ["Our DFT code then relaxed the perfect cell and three of the defect's structures in HSE06, on the same lattice but without dispersion forces. The perfect cell's atoms hardly moved. The valence-band top and the gap of 2.23 eV are HSE06's by our DFT code for the crystal's own cell, whose atoms were relaxed likewise, but on a k-mesh and with its symmetry kept. That hardly changed the gap.", "At each structure's end our DFT code searched for a lower electronic state, with the net spin free. The atoms were held in that search, so it can miss a state that is lower only once they have moved. For the states that count it found none more than 0.03 eV lower.", "With r²SCAN+rVV10, VASP also relaxed the states that are stable or nearly so in a larger supercell, of 96 atoms whose images lie 13.5 Å apart, and corrected them likewise. That changed their energies by +0.02 eV at +2 and 0.00 eV at +1. HSE06 wasn't run in that cell, and its energies at those charges are given the same changes. Any other charge takes the change of the nearest one that was repeated without a trapped carrier. Where its own electron is spread and not trapped, that state takes the change of the one without it.", "It isn't known whether the defect can turn negative.", "Counting from the valence-band top, the study from r²SCAN+rVV10's energies, in the same gap, has (+2/+1) at 1.78 eV; (+1/0) not settled. That study's energy at a charge of +1 isn't plain r²SCAN's, whose self-interaction tends to spread a carrier. The trapped electron's energy is taken from its orbital, as calculated in the same structure without that carrier.", "At a charge of +2, it has 4 S at 2.42 Å, where Cd had 4 S at 2.53 Å. At a charge of +1, with one unpaired electron and 73% of the atoms' spin on one Zr, it has 4 S at 2.49 Å, where Cd had 4 S at 2.53 Å.", "The defect's own relaxation in HSE06 gained 0.00 eV at +2 and 0.01 eV at +1. With self-interaction taken out, the study in r²SCAN traps an electron 0.45 eV from the conduction-band bottom, at a charge of +1. Methods can differ by half an eV or more on such a carrier, even on one structure.", "Of that relaxation, 0.17 eV is the correction for the cell's size, mostly for the ions' polarisation beyond it. The motion and its forces are only those within the cell. By the forces that set off that motion, the phonons' mean energy is 36 meV, and so the Huang–Rhys factor is 11. That makes the band 0.28 eV wide at half its height in the cold, and 0.36 eV at 300 K. The two states' parabolas cross 1.4 eV up, which is the classical barrier to capture without light. Any error in HSE06's gap passes into these energies. Stiff modes rule the phonons' mean energy, so the Huang–Rhys factor is a lower bound. This isn't the light of a transition within Zr's own d or f shells, which wasn't calculated. This hybrid's light, as it's calculated here, wasn't checked against measurement.", "Where Zr has a partly filled d or f shell, its levels are less sure, since its starting structures and spins come from semilocal functionals, and a hybrid too can misplace such a shell."], "on DD-RSH-CAM": ["Our DFT code then relaxed the perfect cell and three of the defect's structures in DD-RSH-CAM, on the same lattice but without dispersion forces. The perfect cell's atoms hardly moved. The valence-band top and the gap of 2.81 eV are DD-RSH-CAM's by our DFT code for the crystal's own cell, whose atoms were relaxed likewise, but on a k-mesh and with its symmetry kept. That hardly changed the gap. DD-RSH-CAM's share of exact exchange falls from 100% at short range to 18% at long range, which is the inverse of the crystal's electronic permittivity, and is half way between at 0.4 Å.", "At each structure's end our DFT code searched for a lower electronic state, with the net spin free. The atoms were held in that search, so it can miss a state that is lower only once they have moved. For the states that count it found none more than 0.03 eV lower.", "With r²SCAN+rVV10, VASP also relaxed the states that are stable or nearly so in a larger supercell, of 96 atoms whose images lie 13.5 Å apart, and corrected them likewise. That changed their energies by +0.02 eV at +2 and 0.00 eV at +1. DD-RSH-CAM wasn't run in that cell, and its energies at those charges are given the same changes. Any other charge takes the change of the nearest one that was repeated without a trapped carrier. Where its own electron is spread and not trapped, that state takes the change of the one without it.", "As the Fermi level rises through the gap, the defect's charge goes from +2 to +1, then 0. (+2/+1) lies 2.22 eV above the valence-band top and 0.59 eV below the conduction-band bottom. (+1/0) isn't settled: at a charge of 0, a further electron may well be held like the one before it, but this method can't show by how much. It isn't known whether the defect can turn negative.", "Counting from the valence-band top, the study from r²SCAN+rVV10's energies, in HSE06's gap of 2.2 eV, has (+2/+1) at 1.78 eV; (+1/0) not settled. That puts (+2/+1) 0.45 eV below HSE06's conduction-band bottom. That study's energy at a charge of +1 isn't plain r²SCAN's, whose self-interaction tends to spread a carrier. The trapped electron's energy is taken from its orbital, as calculated in the same structure without that carrier.", "At a charge of +2, it has 4 S at 2.42 Å, where Cd had 4 S at 2.53 Å. At a charge of +1, with one unpaired electron and 74% of the atoms' spin on one Zr, it has 4 S at 2.49 Å, where Cd had 4 S at 2.53 Å.", "The defect's own relaxation in DD-RSH-CAM gained 0.01 eV at +2 and 0.00 eV at +1. With self-interaction taken out, the study in r²SCAN traps an electron 0.45 eV from the conduction-band bottom, at a charge of +1. Methods can differ by half an eV or more on such a carrier, even on one structure.", "At a charge of +1 the defect can capture a hole from the valence-band top, which frees 2.22 eV. The atoms then move, by 2.2 amu^½ Å in mass-weighted distance, and give 0.42 eV to phonons, so the emission peaks at 1.80 eV. Of that relaxation, 0.17 eV is the correction for the cell's size, mostly for the ions' polarisation beyond it. The motion and its forces are only those within the cell. By the forces that set off that motion, the phonons' mean energy is 37 meV, and so the Huang–Rhys factor is 11. That makes the band 0.29 eV wide at half its height in the cold, and 0.38 eV at 300 K. The two states' parabolas cross 1.9 eV up, which is the classical barrier to capture without light. Any error in DD-RSH-CAM's gap passes into these energies. Stiff modes rule the phonons' mean energy, so the Huang–Rhys factor is a lower bound. This isn't the light of a transition within Zr's own d or f shells, which wasn't calculated. This hybrid's light, as it's calculated here, wasn't checked against measurement.", "Where Zr has a partly filled d or f shell, its levels are less sure, since its starting structures and spins come from semilocal functionals, and a hybrid too can misplace such a shell."]}, "run_times": ["HSE06 single point, with a search for lower states, in our DFT code, 2 runs (48 atoms): 73 to 164 s each on 8 vCPUs (AMD EPYC, Intel Xeon).", "HSE06 relaxation, with a search for lower states, in our DFT code, 4 runs (48 atoms): 53 to 853 s each on 8 vCPUs (AMD EPYC, Intel Xeon).", "HSE06 band edges of the host in our DFT code (4 atoms): 5 s on 16 vCPUs (AMD EPYC).", "HSE06 relaxation of the host's own cell in our DFT code (4 atoms): 7 s on 8 vCPUs (AMD EPYC).", "DD-RSH-CAM single point, with a search for lower states, in our DFT code, 2 runs (48 atoms): 72 to 169 s each on 8 vCPUs (AMD EPYC).", "DD-RSH-CAM relaxation, with a search for lower states, in our DFT code, 4 runs (48 atoms): 79 to 2,950 s each on 8 vCPUs (AMD EPYC, Intel Xeon).", "DD-RSH-CAM band edges of the host in our DFT code (4 atoms): 6 s on 16 vCPUs (AMD EPYC).", "DD-RSH-CAM relaxation of the host's own cell in our DFT code (4 atoms): 24 s on 8 vCPUs (Intel Xeon).", "HSE06 single point of a reference in our DFT code, 2 runs (2 atoms): 17 to 18 s each on 8 vCPUs (AMD EPYC).", "r²SCAN+rVV10 single point, with a search for lower states, in our DFT code, 3 runs (48 atoms): 30 to 54 s each on 8 vCPUs (AMD EPYC, Intel Xeon).", "r²SCAN+rVV10 single point of a reference in our DFT code, 2 runs (2 atoms): 4 to 17 s each on 8 vCPUs (AMD EPYC, Intel Xeon)."]}